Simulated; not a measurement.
{"formula": "Y2Fe2Co15", "space_group": "R-3m", "property": "magnetic ground state among collinear orders", "method": {"name": "r²SCAN", "program": "dft", "known_error": "On metals of V to Ni other than oxides and halides in our tests, it told rightly whether a magnet has a net moment or is an antiferromagnet in 82 of 96, made strong magnets' net moments 14% too large on average, and gave moments to 13 of 22 that have no magnetic order. Its competing phases and elements may have used any of our builds. Put on one zero, their energies agreed within 0.13 meV per atom in nine of ten, but about one magnetic run in fifty ended in another state."}, "notes": ["The moments are spins alone, and a site's is that within a sphere whose radius is about 0.4 of its atom's shortest bond.", "A label such as Co1 counts that element's sites, in the structure's order.", "Moments that are too large can reverse the polarisation's sign, as they do in iron.", "r²SCAN puts the magnetic metals Cr, Fe and Co too low in energy beside many of their compounds, so one that has been made can seem unstable, most of all where that element is among its competing phases.", "In our tests r²SCAN made most magnetic metals' net moments too large, a few by over half. A weak moment can be several times too large, and even a large one may not be real."], "caution": "Some of these results are doubtful; see the notes after them.", "values": {"magnetic_order": "ferromagnetic", "kind_of_order_is_decided_in_this_method": true, "net_moment_μB_per_formula_unit": 30.45, "magnetisation_T": 1.47, "site_moments_μB": {"Y": -0.27, "Fe": 2.92, "Co1": 1.88, "Co2": 1.89, "Co3": 1.86}, "spin_polarisation_at_fermi_level_percent": -54, "list_of_orders": [{"order": "parallel spins", "energy_meV_per_magnetic_atom": 0}, {"order": "Co opposed to Fe (spins opposed in none of the Co1–Co2 pairs at 2.37 Å, none of the Co1–Co3 pairs at 2.40 Å and all of the Co1–Fe pairs at 2.54 Å)", "energy_meV_per_magnetic_atom": 148}, {"order": "spins opposed in none of the Co1–Co2 pairs at 2.37 Å, all of the Co1–Co3 pairs at 2.40 Å and none of the Co1–Fe pairs at 2.54 Å", "energy_meV_per_magnetic_atom": 221}, {"order": "spins opposed in all of the Co1–Co2 pairs at 2.37 Å, none of the Co1–Co3 pairs at 2.40 Å and none of the Co1–Fe pairs at 2.54 Å", "energy_meV_per_magnetic_atom": 250}]}, "structure": {"cell": {"a": 8.309, "c": 12.107}, "sites": [["Y", "6c", 0, 0, 0.3468], ["Fe", "6c", 0, 0, 0.098], ["Co", "9d", 0.5, 0, 0.5], ["Co", "18f", 0.2869, 0, 0], ["Co", "18h", 0.1662, 0.8338, 0.1799]], "relaxed_in": "r²SCAN", "starting_structure": "a calculated one from the Open Quantum Materials Database"}, "ground_state": {"method": "r²SCAN", "program": "dft", "energy_above_hull_meV_per_atom": 18}, "notes_on_the_results": {"notes": ["By their coarse meshes of k-points, the list's energies can be several meV off.", "The polarisation is averaged over about 0.1 eV, and is negative since it favours the minority spin.", "The opposed moments on Y are too small to count in the order's name, and over 0.5 μB they would make it ferrimagnetic.", "This is the lowest state found from 14 collinear starts. The list's distances and energies, per Fe or Co atom, are from rougher runs with fewer k-points, on the structure relaxed from parallel spins. With the two compared states relaxed and with the full k-points, the best other state lies 137 meV per Fe or Co atom higher. The list leaves out further states, from +235 up."]}}